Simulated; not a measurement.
{"formula": "Cr2AlC", "space_group": "P6_3/mmc", "property": "magnetocrystalline anisotropy and orbital moments", "method": {"name": "r²SCAN with spin–orbit coupling, in the projected form, by second variation, summed by tetrahedra, without the spins' canting", "program": "dft", "known_error": "On 20 ferromagnetic metals in our tests, given their measured structures and orders, it had the measured easy direction for 16 and the anisotropy constant within a factor of two for 10, but another order can reverse its sign. r²SCAN has no unique form for spins that can tilt. On 60 random magnets with small cells, in the DFT code but with smearing, older PAW data and coarser k-meshes, the spin–orbit part in its multicollinear form, which we trust less, differed from the projected form's by a median of 21%, and had the other sign for 6."}, "notes": ["The anisotropy is for 0 K, and includes the dipolar energy. We haven't tested the orbital moments against measurements.", "The remaining notes are on the crystal's structure and ground state.", "r²SCAN can give a metal moments that are too large, or that the real one lacks, and can choose the wrong order."], "caution": "The crystal's structure or ground state is in some doubt; see the notes after the results.", "structure": {"cell": {"a": 2.852, "c": 12.795}, "sites": [["Cr", "4f", "1/3", "2/3", 0.5857], ["Al", "2c", "1/3", "2/3", 0.25], ["C", "2a", 0, 0, 0]], "relaxed_in": "r²SCAN", "starting_structure": "a calculated one from the Materials Project"}, "values": {"anisotropy_constant_MJ_per_m3": 0.0031, "anisotropy_energy_meV_per_magnetic_atom": 0.0004, "hard_axis": "a", "direction_is_clear_of_the_k_point_error": false, "orbital_moments_μB": {"spins along c": {"Cr": -0.002}, "spins along [120]": {"Cr": 0.003}}}, "ground_state": {"method": "r²SCAN", "program": "dft", "energy_above_hull_meV_per_atom": 0, "magnetic_order": "antiferromagnetic"}, "notes_on_the_results": {"notes": ["In the calculated order, spins are opposed in 2/3 of the Cr–Cr pairs at 2.74 Å and in 2/3 at 2.85 Å. The real crystal's pattern can be another.", "Spin–orbit coupling is added to the collinear state by second variation. In r²SCAN the spin moments within atomic spheres are Cr ±1.32, Al ±0.03, C ±0.10 μB.", "The easiest direction comes out as c. Spins along [120] cost 0.0004 meV per magnetic atom more, and along a, the hardest, 0.0402. The barrier between the first two is K = 0.0031 MJ/m³, to within about 0.0080 from the k-points and how they are summed. K is too near its error, so which direction is easier isn't settled. The order has less symmetry than the crystal, and this is for the domain whose spins are reversed by the shortest step along [110] and kept by that along a.", "In meV per magnetic atom, the energy along [120] less that along c is made of −0.0138 from spin–orbit coupling in second variation with smearing, −0.0022 from removing the smearing and +0.0165 from the dipolar fields between the atoms (without a sample's shape). Half the change in each element's spin–orbit energy is Cr −0.0149, Al +0.0006, C +0.0000. That splits what two elements cause together equally between them, and would add up to the first part if second order were exact.", "Orbital moments are means over a site's atoms, projected on orthogonalised (Löwdin) atomic orbitals, in second variation, and positive where parallel to the atom's spin.", "The dipolar part is summed over the spin density of the run without spin–orbit coupling. It leaves out each atom's field on itself, taking an atom to be all the points that lie nearest to it. With touching spheres as the atoms, it would be +0.0185 meV per magnetic atom, in place of +0.0165.", "In its projected form, r²SCAN sees the spin density only along the direction that is being tested, so a tilt of the spins away from that direction has no exchange field. Symmetry lets the spins cant when they lie along some of these directions. The projected form leaves out the energy of that canting, which can exceed the whole anisotropy, and reverse its sign.", "The finest k-mesh has 2,352 points. The directions' energies are summed on it by tetrahedra, which have no smearing but converge more slowly with the k-mesh. The density, the spin and orbital moments and the elements' shares have a Gaussian smearing of 0.1 eV. The PAW data and the cutoff, of 528 eV, are the defaults of the DFT code.", "The remaining notes are on the crystal's structure and ground state.", "In its magnetic order, a distortion strains the crystal by up to 0.2% and shifts atoms by up to 0.04 Å, which is averaged out in the structure that is given."]}, "run_times": {"this_property": ["r²SCAN single point (16 atoms, 294 k-points, spin-polarised): 42 s on 8 vCPUs (Intel Xeon).", "NumPy and SciPy, dipolar sum over the spin density: 10 s on 8 vCPUs (Intel Xeon).", "r²SCAN single point with force-theorem magnetic anisotropy, continued from the converged state (16 atoms, 294 k-points, 2,352-point k-mesh for the non-self-consistent bands, spin-polarised): 7.1 min on 8 vCPUs (Intel Xeon).", "Together these used 64 vCPU-minutes."]}}